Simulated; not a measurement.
{"formula": "NaCuUS4", "space_group": "P2_1/m", "property": "band gap", "method": {"name": "HSE06, without phonons or spin–orbit coupling", "program": "dft", "known_error": "In our tests HSE06 left no gap in two magnets that are measured to have one of about 1 eV or more."}, "notes": ["The calculation keeps the crystal's symmetry, so it could miss a gap that needs orbitals or charges to order, or atoms to pair.", "The remaining notes are on the crystal's structure and ground state.", "A partly filled 5f shell has several states in r²SCAN, and a calculation can end in one that is up to 0.1 eV per atom above the lowest, with another gap and another ranking of the magnetic orders.", "The ground state's moments on uranium are the spins alone, without the orbital moments that spin–orbit coupling brings. The real moments on uranium, and their order, may be quite different, or they may vanish.", "r²SCAN puts the filled 5f levels of uranium too high and the empty ones too low, which can close a gap.", "r²SCAN can give a metal moments that are too large, or that the real one lacks, and can choose the wrong order."], "caution": "Some of these results are doubtful; see the notes after them.", "structure": {"cell": {"a": 6.745, "b": 5.397, "c": 8.536, "beta": 110.47}, "sites": [["Na", "2e", 0.1958, 0.25, 0.4505], ["Cu", "2e", 0.7247, 0.25, 0.8018], ["U", "2e", 0.2226, 0.25, 0.9348], ["S", "2e", 0.9272, 0.25, 0.6447], ["S", "2e", 0.9264, 0.25, 0.0803], ["S", "4f", 0.4642, 0.5203, 0.7815]], "relaxed_in": "r²SCAN", "starting_structure": "a calculated one from the Alexandria database"}, "values": {"band_gap_eV": 0.0}, "ground_state": {"method": "r²SCAN", "program": "dft", "energy_above_hull_meV_per_atom": 73, "band_gap_eV": 0.0, "band_gap_with_spin_orbit_eV": 0.0, "magnetic_order": "antiferromagnetic", "kind_of_order_is_decided_in_this_method": false}, "notes_on_the_results": {"notes": ["HSE06's state is the lower of two that were found with the d or f orbitals filled differently, by 10 meV per atom.", "The remaining notes are on the crystal's structure and ground state.", "The magnetic order is undecided, since the lowest states are too close to rank with confidence.", "Spin–orbit coupling takes the ground state's density of states at the Fermi level from 0.15 to 0.22 per eV per atom."]}, "run_times": {"this_property": ["HSE06 single point with band energies, 2 runs (28 atoms, 24 k-points, bands at 10 k-points, spin-polarised): 16 to 29 min each on 32 vCPUs (Intel Xeon).", "PBEsol+U single point, 3 runs (28 atoms, 9 k-points, spin-polarised): 31 s to 6.3 min each on 4 vCPUs (Intel Xeon), summing to 7.7 min.", "PBEsol+U single point (28 atoms, 9 k-points, spin-polarised): 73 s on 16 vCPUs (Intel Xeon).", "PBEsol+U search for the lowest filling of the orbitals (28 atoms, 9 k-points, spin-polarised, light settings): 10 min on 4 vCPUs (Intel Xeon).", "Together these used 26 vCPU-hours."]}}